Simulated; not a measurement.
{"formula": "Rb2MoS3", "space_group": "P-1", "property": "magnetic ground state among collinear orders", "method": {"name": "r²SCAN+rVV10", "program": "dft", "known_error": "On insulators without a U in our tests, it told rightly whether a magnet has a net moment or is an antiferromagnet in 124 of 135, missed measured ordered moments by 0.4 μB on average, and gave an order to 9 of 22 that really have none. Its competing phases and elements may have used any of our builds. Put on one zero, their energies agreed within 0.13 meV per atom in nine of ten, but about one magnetic run in fifty ended in another state."}, "notes": ["The moments are spins alone, and a site's is that within a sphere whose radius is about 0.4 of its atom's shortest bond.", "Without a U, the gap in r²SCAN+rVV10 of a compound with moments on an open d shell can be several times too narrow."], "caution": "Some of these results are doubtful; see the notes after them.", "values": {"magnetic_order": "antiferromagnetic", "kind_of_order_is_decided_in_this_method": true, "net_moment_μB_per_formula_unit": 0.0, "site_moments_μB": {"Mo": [0.56, -0.56]}, "list_of_orders": [{"order": "the ground state's order (spins opposed in all of the Mo–Mo pairs at 2.86 Å, all at 6.28 Å, all at 6.30 Å and all at 7.09 Å)", "energy_meV_per_magnetic_atom": -95}, {"order": "spins opposed in all of the Mo–Mo pairs at 2.86 Å, all at 6.28 Å, all at 6.30 Å and none at 7.09 Å", "energy_meV_per_magnetic_atom": -95}, {"order": "spins opposed in all of the Mo–Mo pairs at 2.86 Å, none at 6.28 Å, all at 6.30 Å and half at 7.09 Å", "energy_meV_per_magnetic_atom": -94}, {"order": "spins opposed in all of the Mo–Mo pairs at 2.86 Å, all at 6.28 Å, none at 6.30 Å and half at 7.09 Å", "energy_meV_per_magnetic_atom": -94}, {"order": "parallel spins", "energy_meV_per_magnetic_atom": 0}]}, "structure": {"cell": {"a": 6.917, "b": 7.43, "c": 8.579, "alpha": 73.12, "beta": 68.44, "gamma": 64.61}, "sites": [["Rb", "2i", 0.0847, 0.1964, 0.1395], ["Rb", "2i", 0.3295, 0.5731, 0.3088], ["Mo", "2i", 0.3801, 0.0508, 0.6666], ["S", "2i", 0.1744, 0.3666, 0.7237], ["S", "2i", 0.2657, 0.959, 0.4907], ["S", "2i", 0.3873, 0.8253, 0.9054]], "relaxed_in": "r²SCAN+rVV10", "starting_structure": "a calculated one from the Open Quantum Materials Database"}, "ground_state": {"method": "r²SCAN+rVV10", "program": "dft", "energy_above_hull_meV_per_atom": 26}, "notes_on_the_results": {"notes": ["By their coarse meshes of k-points, the list's energies can be several meV off.", "Spins are opposed in all of the Mo–Mo pairs at 2.86 Å. The spins form alternating (001) layers, 2.6 to 5.3 Å apart.", "This is the lowest state found from 20 collinear starts. The list's distances and energies, per Mo, are from rougher runs with fewer k-points, on one structure close to the final one. With the two compared states relaxed and with the full k-points, this state lies 81 meV per Mo below parallel spins. The list leaves out further states, from −94 up. In the list, the state at 0 is a metal."]}}